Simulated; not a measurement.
{"formula": "LiLa(CO3)2", "space_group": "C2/c", "property": "effective masses", "method": {"name": "r²SCAN without spin–orbit coupling or phonons, as the bare bands' conductivity masses, averaged over each edge's carriers at 300 K", "program": "The DFT code and BoltzTraP2 26.3.1"}, "notes": ["A carrier's mass is the harmonic mean over directions.", "The distance to the next band is the least at one k-point, among the states within 0.1 eV of the edge.", "A density-of-states mass gives the effective density of states at 300 K, and can lie under the conductivity mass where a band isn't parabolic.", "Coordinates of k are in the reciprocal axes of the conventional cell.", "The remaining notes are on the crystal's structure and ground state.", "The gap in r²SCAN is typically 20 to 30% too narrow, by our tests."], "caution": "Some of these results are doubtful; see the notes after them.", "structure": {"cell": {"a": 10.175, "b": 7.874, "c": 6.884, "beta": 124.78}, "sites": [["Li", "4e", 0, 0.2475, 0.25], ["La", "4e", 0, 0.8053, 0.25], ["C", "8f", 0.2321, 0.4425, 0.6273], ["O", "8f", 0.1211, 0.0852, 0.1961], ["O", "8f", 0.1237, 0.3308, 0.5592], ["O", "8f", 0.2029, 0.4147, 0.0211]], "relaxed_in": "r²SCAN", "starting_structure": "a calculated one from the Materials Project"}, "values": {"electron_mass_mₑ": 18, "electron_masses_by_direction_mₑ": {"at 11° from a": 13, "along b": 15, "at 11° from the normal to the ab plane": 40}, "electron_density_of_states_mass_mₑ": 14, "effective_density_of_conduction_states_at_300_K_per_cm3": 1.3e+21, "conduction_bottom_at": "zone-boundary point k = (1, 0, 0)", "distance_to_the_next_conduction_band_eV": 0.0, "hole_mass_mₑ": 7.1, "hole_masses_by_direction_mₑ": {"along a": 4.5, "along b": 6.8, "normal to the ab plane": 18}, "hole_density_of_states_mass_mₑ": 11, "effective_density_of_valence_states_at_300_K_per_cm3": 9e+20, "valence_top_at": "near k = (0, 0.66, 0)", "distance_to_the_next_valence_band_eV": 0.0}, "ground_state": {"method": "r²SCAN", "program": "dft", "energy_above_hull_meV_per_atom": 0, "magnetic_order": "none"}, "notes_on_the_results": {"notes": ["HSE06 puts the conduction bottom near k = (0.67, 0, −0.33), so the electrons' masses may differ from these."], "on_the_method": {"known_error": "We have no test on bands as narrow as its electrons' and holes', whose masses depend strongly on the functional, and whose real carriers often hop as small polarons."}}, "run_times": {"this_property": ["r²SCAN single point with band energies, 5 runs (20 atoms, 48 k-points): from 6 s (bands at 70 k-points) to 18 s (bands at 320 k-points) on 16 vCPUs (AMD EPYC), summing to 66 s.", "BoltzTraP2, band interpolation and Boltzmann transport (20 atoms, 18 bands, 393 irreducible k-points): 15 s on 4 vCPUs (AMD EPYC).", "Together these used 19 vCPU-minutes."]}}